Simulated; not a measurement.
{"material": "amorphous Hf₅₄Zr₄₆ oxynitride with 33% N", "nominal_atomic_percent": {"Hf": 19.88, "N": 20.85, "O": 42.34, "Zr": 16.93}, "how_its_cells_were_made": "The learned potential PET-MAD-S 1.6 cooled 6 melts of about 97 atoms (starting temperature 4300 to 4500 K) at 95 to 300 K/ps, with its pressure corrected to DFT's, to 45% of their starting temperature, and then to 300 K in a few ps. VASP, in r²SCAN+rVV10 without spin, then relaxed each glass's atoms and volume at 0 K. Springs kept the hot anions from pairing. So fast a quench leaves more disorder than a real glass has, and the composition may really crystallise or unmix.", "cell": "Number 6 of 6. One cell's values scatter about the glass's.", "atoms_in_the_cell": {"Hf": 19, "N": 20, "O": 40, "Zr": 16}, "structure": {"method": "A learned potential's quench, last relaxed in r²SCAN+rVV10 by our DFT code.", "cubic_cell_side_angstrom": 10.785, "positions_angstrom": {"Hf": [[7.41, 9.94, 7.12], [2.68, 9.4, 5.33], [3.29, 1.21, 0.17], [8.56, 5.09, 0.74], [7.61, 2.3, 7.02], [2.44, 6.58, 2.6], [6.8, 4.86, 8.83], [9.45, 1.81, 1.49], [8.73, 10.36, 10.1], [0.18, 9.16, 2.02], [8.34, 9.66, 4.03], [4.22, 1.87, 7.38], [10.74, 6.83, 4.83], [9.76, 7.42, 9.35], [1.42, 9.22, 10.21], [6.55, 10.43, 1.68], [1.88, 1.16, 3.29], [6.23, 1.96, 9.95], [1.82, 6.75, 7.39]], "N": [[1.65, 10.68, 1.57], [1.68, 7.92, 1.08], [4.67, 0.07, 1.32], [5.73, 8.95, 7.82], [5.95, 3.01, 8.19], [5.63, 3.29, 3.11], [10.4, 3.75, 1.3], [8.0, 6.35, 9.94], [8.65, 0.23, 5.71], [2.71, 5.22, 1.07], [8.22, 4.33, 7.4], [6.48, 6.47, 7.62], [3.54, 8.83, 10.18], [1.06, 5.29, 6.05], [8.45, 8.91, 8.58], [4.58, 0.88, 9.25], [6.95, 8.77, 2.85], [4.3, 7.43, 1.9], [9.13, 5.5, 4.72], [10.18, 9.01, 0.02]], "O": [[10.16, 1.96, 7.43], [1.92, 2.72, 10.47], [5.3, 6.19, 9.96], [7.61, 1.1, 0.6], [5.99, 0.88, 6.43], [0.66, 5.81, 3.28], [7.05, 9.38, 10.78], [3.49, 5.17, 3.73], [9.8, 3.11, 5.28], [10.58, 1.66, 3.23], [8.5, 3.28, 2.7], [9.26, 10.49, 2.19], [1.57, 3.08, 4.22], [1.95, 0.26, 9.43], [9.97, 8.42, 3.7], [0.18, 3.97, 8.9], [4.75, 2.85, 0.23], [7.01, 2.88, 5.23], [6.3, 6.05, 4.94], [1.11, 8.1, 5.93], [9.9, 6.53, 7.36], [10.09, 1.19, 10.39], [2.18, 5.94, 9.26], [0.85, 8.12, 8.67], [7.22, 5.76, 2.19], [3.37, 0.05, 6.74], [6.97, 0.5, 3.5], [7.5, 3.71, 10.51], [3.03, 2.26, 2.09], [3.5, 10.76, 3.84], [2.02, 8.49, 3.52], [2.33, 2.59, 7.56], [7.67, 0.8, 8.6], [3.6, 5.75, 6.67], [1.15, 0.04, 4.96], [4.5, 8.23, 4.72], [7.75, 8.44, 5.69], [3.25, 8.25, 7.13], [4.1, 2.68, 5.49], [10.34, 6.06, 0.05]], "Zr": [[7.23, 4.37, 3.83], [2.81, 4.27, 5.4], [10.51, 3.92, 3.48], [5.58, 1.67, 4.36], [3.52, 6.78, 10.61], [5.85, 7.23, 3.19], [8.05, 6.38, 6.34], [4.14, 3.84, 1.89], [1.03, 4.63, 10.72], [10.35, 1.19, 5.51], [10.24, 4.25, 7.0], [4.01, 9.82, 8.44], [6.58, 7.84, 9.45], [4.99, 7.23, 6.44], [3.4, 9.37, 1.99], [0.85, 1.98, 8.92]]}}, "density": {"method": "The volume that VASP's r²SCAN+rVV10 gave after the learned potential's quench.", "known_error": "It was 4% from the measured density (root mean square) in 45 oxide glasses and dense films.", "g_per_cm3": 7.64}, "thermal_conductivity": {"method": "Calculated by the harmonic theory of Allen and Feldman, in r²SCAN+rVV10 without spin, by our plane-wave PAW DFT code. That relaxed the cell's atoms again at its volume, to 0.003 eV/Å, and found its force constants by perturbation theory, at 500 eV and Γ. They were interpolated to 4×4×4 wavevectors, with the long-ranged forces of the Born charges. A mode's diffusivity sums its couplings to the others by the heat flux, and we gave that sum's delta function a Gaussian's standard deviation of 1.2 meV, which is four spacings of the lower half of the modes. The modes have Bose–Einstein statistics, and the structure is frozen at every temperature. Anharmonicity, the long free paths of sound waves, any electrons' heat and a film's interfaces are left out.", "known_error": "It usually reads low, and it failed its check on films. For about 55 bulk oxide glasses at room temperature, it gave a median 0.8 of the measured value, and 0.65 to 1.1 for eight in ten. About a quarter of those were measured as diffusivities, which we multiplied by our own heat capacities. For 19 oxide and nitride films the median was 0.8 too, but that range was 0.5 to 1.6, and it predicted the changes between one laboratory's films no better than assuming none. In–Zn and In–Ga–Zn oxides read 0.45 to 0.75, and no oxide of Hf or Zr could be checked. Other temperatures are nearly unchecked, and the cold values can be much lower still, as Si₃N₄'s was at 100 K.", "cautions": ["Some of these results are doubtful; see the notes after them."], "at_300_k_w_per_m_k": 0.857, "along_x_y_and_z_at_300_k_w_per_m_k": [0.856, 0.859, 0.856], "by_temperature_w_per_m_k": {"100 K": 0.429, "150 K": 0.59, "200 K": 0.71, "250 K": 0.796, "300 K": 0.857, "400 K": 0.933, "500 K": 0.976, "600 K": 1.0}, "notes_on_the_results": {"cautions": ["In this cell, some interpolated modes away from Γ are imaginary, and are left out."]}}, "dielectric_response": {"method": "Perturbation theory in r²SCAN+rVV10 by our DFT code, on a shifted 2×2×2 mesh, with the ions' part from the harmonic modes at Γ. One soft mode can dominate that part in a cell.", "known_error": "These weren't themselves checked against measurements. In 356 oxide cells both constants were a median 2% above those of a method in VASP, whose static constant erred by about 25% against measured oxides. That one was 1.6 to 1.8 times too high for five of nine films with much La or Zr, and only 0.4 to 0.6 of the four highest measured constants, those of Nb₂O₅, SrTa₂O₆, LaLuO₃ and a bismuth borate.", "electronic_dielectric_constant": 5.55, "static_dielectric_constant": 26.6, "mean_born_charges_e": {"Hf": 5.03, "N": -3.38, "O": -2.74, "Zr": 5.1}}, "notes_on_the_results": {"remarks": ["2 of the 6 melts showed Bragg peaks at first, and ended amorphous only when cooled again, faster."]}, "run_times": ["r²SCAN+rVV10 relaxation, perturbation theory with a field and Allen–Feldman sums in our DFT code (95 atoms): 779 s on 16 vCPUs (AMD EPYC)."]}